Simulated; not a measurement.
{"material": "Pm-3m Ni₃Ge(111) on Pm-3m TmAu(111)", "family": "joints between two conductors", "design": {"substrate": "TmAu", "film": "Ni3Ge", "fit": 1}, "method": "One abrupt interface between two stoichiometric slabs in vacuum, at 0 K, with the film strained to the substrate. Indices are on the axes of each space group's standard setting. Each crystal was relaxed beforehand in r²SCAN+rVV10 in VASP. The learned potential PET-MAD ranked its faces and endings, and with D3 chose the arrangement, and but for magnetic metals and some other magnets set the film's thinning and inner displacements and each slab's far face, which DFT holds as they are. r²SCAN+rVV10 in our DFT code (PAW, 480 eV, dipole correction) relaxed up to 6 Å on each side of the interface, and the same atoms of each slab alone, for up to three pairs of endings. The values are those of the pair with the highest work of separation less the cost of its two cuts, which is the potential's less what the bare slabs gain in DFT.", "check_against_measurements": {"summary": "The works were compared with published values for 30 pairs. The 6 pairs of solid elements, whose values rest on estimated surface energies, were 0.27 J/m² off (root mean square), but the 24 of a metal on a carbide, nitride or boride, mostly measured as liquid drops and then raised by 28% (the median by which the solid metals' calculated surface energies exceed their liquids' measured surface tensions), were 1.3 J/m² too high on average, and their differences hardly beat predicting none (1.15 against 1.26 J/m²). The work functions of 41 faces, nearly all of elements, were 0.31 eV off, and 0.11 eV too low on average. Works between other compounds, and the distance, are unchecked. About a fifth of the library was added after this comparison: most of its magnets, ordered alloys and semimetals, every crystal of over 24 atoms, and those with Pr, Nd or a noble gas.", "properties": {"work of separation": {"bar": "missed, with an error in a change of 1.18 J/m², against a bar of 0.45 and 1.44 for predicting no change", "least_change_taken_as_resolved": "1.45 J/m²"}, "contact potential": {"bar": "missed, with an error in a change of 0.41 eV, against a bar of 0.30 and 0.82 for predicting no change", "least_change_taken_as_resolved": "0.45 eV"}}}, "known_limit": "Where our DFT code holds a lanthanide's 4f shell in the core, it uses pslibrary's PAW files with an added f projector. That projector was set by agreement with VASP, so a repeat in VASP isn't wholly independent.", "warnings": ["The 4f electrons of Tm are held in the core, as for a trivalent atom, by pslibrary's PAW files with an added f projector that was set by agreement with VASP.", "Nothing tests how far the two crystals would react in time, or whether this interface could be grown. Other faces, endings or oxygen contents can give very different values."], "substrate": {"formula": "TmAu", "space_group": "Pm-3m", "lattice_lengths_A": [3.51, 3.51, 3.51], "face": "(111)", "cells_in_the_ending": 1, "outer_planes_before_relaxing": "Au, Tm at 1.0 Å, Au at 2.0 Å", "on_the_relaxed_bare_face": "each element's outermost atom lies at a depth of 0.0 Å for Au and 0.6 Å for Tm", "bare_work_function_eV": 3.69}, "film": {"formula": "Ni3Ge", "space_group": "Pm-3m", "lattice_lengths_A": [3.523, 3.523, 3.523], "face": "(111)", "cells_in_the_ending": 1, "outer_planes_before_relaxing": "Ni₃Ge, Ni₃Ge at 2.0 Å", "on_the_relaxed_bare_face": "each element's outermost atom lies at a depth of 0.0 Å for Ge and 0.1 Å for Ni", "note": "The lattice lengths are the unstrained crystal's, and the bare levels the strained film's.", "bare_work_function_eV": 5.07}, "fit": "1 cell of Ni₃Ge(111) on 1 of TmAu(111), with [01-1] along [10-1], in 21.3 Å² and 36 atoms; the film is strained by −0.4% and −0.4% in the plane and +0.4% along its normal", "values": {"work_of_separation_J_per_m2": 3.03, "shortest_distance_across_A": 2.59, "contact_potential_eV": 1.38}, "standard_errors": {}, "definitions": {"work_of_separation_J_per_m2": "The energy to part the interface into two relaxed slabs, with the film still strained.", "shortest_distance_across_A": "The shortest distance between an atom of the substrate and one of the film.", "contact_potential_eV": "The film's work function less the substrate's, on the bare faces that join."}, "search": ["the learned potential PET-MAD, with D3's dispersion, relaxed 32 placings of 2 pairs of endings, and has a work of separation of 3.07 J/m² for this one", "TmAu ends, before relaxing and in one cell of its face, in Au, Tm at 1.0 Å, Au at 2.0 Å", "Ni₃Ge ends, before relaxing and in one cell of its face, in Ni₃Ge, Ni₃Ge at 2.0 Å", "the potential has no spin, and was given Y in place of Tm"], "other_endings": ["in the same DFT with TmAu ending in Tm, Au at 1.0 Å, Tm at 2.0 Å, which ranks 0.20 J/m² behind: contact potential +2.35 eV and work of separation 2.81 J/m², with a bare work function of 2.71 eV for TmAu and Ni–Tm nearest across (its joined cell's furthest atom, of Ni, moved 0.33 Å)"], "bonding": "shortest distance across 2.59 Å (Ni–Au, the film's atom first); contacts within 1.17 times their covalent radii and 0.7 Å of both atoms' shortest: Ni–Au 14.1 per nm² at 2.59–2.60 Å, Ni–Tm 14.1 per nm² at 2.81–2.84 Å", "structure": {"cell_A": [[4.963, 0.0, 0.0], [-2.482, 4.298, 0.0], [0.0, 0.0, 38.4]], "symbols": "Tm Au Tm Au Tm Au Tm Au Tm Au Tm Au Ni Ni Ni Ge Ni Ni Ni Ge Ni Ni Ni Ge Ni Ni Ni Ge Ni Ni Ni Ge Ni Ni Ni Ge", "substrate_atoms": 12, "positions_from_the_learned_potential_A": [[4.96, 0.0, 7.4], [-0.01, 2.87, 8.44], [2.48, 1.43, 9.46], [4.96, 0.0, 10.35], [0.0, 2.87, 11.56], [2.48, 1.43, 12.67], [-2.48, 4.29, 13.67], [0.0, 2.86, 14.68], [2.48, 1.42, 15.75], [2.48, 4.3, 16.72], [-0.01, 2.84, 18.26], [2.48, 1.41, 18.59], [2.48, 2.82, 30.88], [1.24, 0.68, 30.88], [3.72, 0.68, 30.88], [-0.0, 2.83, 31.0], [-0.01, 1.4, 28.89], [1.23, 3.54, 28.89], [-1.24, 3.54, 28.89], [2.48, 1.4, 28.9], [-0.0, 4.26, 26.87], [3.72, 2.11, 26.86], [1.24, 2.11, 26.86], [2.48, 4.26, 26.86], [2.48, 2.83, 24.83], [1.24, 0.68, 24.83], [3.72, 0.68, 24.83], [-0.0, 2.83, 24.84], [0.0, 1.4, 22.8], [1.24, 3.55, 22.8], [-1.24, 3.54, 22.8], [2.48, 1.4, 22.81], [-0.01, 4.25, 20.75], [3.73, 2.12, 20.76], [1.23, 2.12, 20.76], [2.48, 4.26, 20.74]], "relaxed_positions_A": [[4.96, 0.0, 7.4], [-0.01, 2.87, 8.44], [2.48, 1.43, 9.46], [4.96, 0.0, 10.35], [0.0, 2.87, 11.56], [2.48, 1.43, 12.67], [-2.48, 4.3, 13.58], [0.01, 2.85, 14.52], [2.47, 1.43, 15.64], [2.49, 4.29, 16.54], [-0.01, 2.85, 18.13], [2.46, 1.42, 18.42], [2.47, 2.84, 30.73], [1.24, 0.69, 30.72], [3.71, 0.69, 30.73], [-0.01, 2.84, 30.84], [-0.01, 1.41, 28.73], [1.22, 3.55, 28.74], [-1.24, 3.55, 28.73], [2.48, 1.41, 28.74], [-0.01, 4.27, 26.71], [3.72, 2.12, 26.71], [1.23, 2.12, 26.71], [2.47, 4.27, 26.7], [2.48, 2.83, 24.66], [1.24, 0.69, 24.66], [3.72, 0.69, 24.66], [-0.0, 2.84, 24.69], [-0.01, 1.41, 22.63], [1.23, 3.56, 22.63], [-1.24, 3.55, 22.63], [2.48, 1.41, 22.63], [-0.0, 4.25, 20.56], [3.74, 2.13, 20.56], [1.23, 2.13, 20.58], [2.48, 4.27, 20.58]], "largest_force_eV_per_A": 0.014}, "run_times": ["structure search with the learned potential PET-MAD and D3 (36 atoms): 121 s on 16 vCPUs (AMD EPYC).", "r²SCAN+rVV10 relaxation of a slab in our DFT code, 5 runs (12 to 36 atoms): 36 to 254 s each on 16 vCPUs (Intel Xeon).", "r²SCAN+rVV10 single point of a slab in our DFT code, 5 runs (12 to 36 atoms): 25 to 207 s each on 16 vCPUs (Intel Xeon)."]}